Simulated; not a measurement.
{"formula": "Tm2(C2O4)3·6H2O", "space_group": "P-1", "property": "point defect", "of": {"defect": "H vacancy", "site_is_one_of": [["H", "2i", 0.1395, 0.5468, 0.6358], ["H", "2i", 0.1483, 0.4393, 0.806], ["H", "2i", 0.2975, 0.5883, 0.3735], ["H", "2i", 0.422, 0.6952, 0.4616], ["H", "2i", 0.3379, -0.0058, 0.7323], ["H", "2i", 0.4351, 0.1207, 0.8309]]}, "method": {"name": "r²SCAN+rVV10 supercell at one k-point, searched from several starting structures in PBEsol, corrected for its size, and set against HSE06's band edges", "program": "VASP 6.6.1, with our DFT code for the band edges and the permittivity, and pydefect 0.10.1 for the correction"}, "notes": ["Only the nearest neighbours are listed, so longer bonds may be left out.", "The remaining notes are on the crystal's structure and ground state.", "Tm is calculated as trivalent, with its 4f electrons held in the core, so their moment and levels are left out. Its PAW file is pslibrary's, regenerated with an added f projector that was set by agreement with VASP.", "Tm's empty 4f level may really lie below the conduction band, and narrow the gap.", "The gap in r²SCAN+rVV10 is usually too narrow, unless a real 4f level lies inside it."], "caution": "Some of these results are doubtful; see the notes after them.", "values": {"stable_charges": null, "transition_levels": null, "formation_energy_with_fermi_level_at_valence_band_top_eV": null, "formation_energy_with_fermi_level_in_mid_gap_eV": null}, "structure": {"cell": {"a": 6.208, "b": 6.508, "c": 9.219, "alpha": 76.99, "beta": 81.65, "gamma": 80.36}, "sites": [["Tm", "2i", 0.1961, 0.2051, 0.1967], ["H", "2i", 0.1395, 0.5468, 0.6358], ["H", "2i", 0.1483, 0.4393, 0.806], ["H", "2i", 0.2975, 0.5883, 0.3735], ["H", "2i", 0.422, 0.6952, 0.4616], ["H", "2i", 0.3379, -0.0058, 0.7323], ["H", "2i", 0.4351, 0.1207, 0.8309], ["C", "2i", 0.0842, 0.8991, 0.0193], ["C", "2i", 0.0901, 0.036, 0.5338], ["C", "2i", 0.4785, 0.4656, 0.9293], ["O", "2i", 0.0484, 0.5134, 0.7327], ["O", "2i", 0.0707, 0.744, 0.9631], ["O", "2i", 0.0948, 0.9705, 0.6726], ["O", "2i", 0.2179, 0.1502, 0.4476], ["O", "2i", 0.2216, 0.9082, 0.1031], ["O", "2i", 0.2842, 0.6432, 0.4645], ["O", "2i", 0.3511, 0.3271, 0.95], ["O", "2i", 0.4294, 0.4484, 0.1937], ["O", "2i", 0.4726, 0.0123, 0.7702]], "relaxed_in": "r²SCAN+rVV10", "starting_structure": "a measured one from the Crystallography Open Database"}, "ground_state": {"method": "r²SCAN+rVV10", "program": "our DFT code", "energy_above_hull_meV_per_atom": 21, "magnetic_order_without_4f_moments": "none"}, "notes_on_the_results": {"notes": ["By its imaginary polar vibration the perfect crystal would distort at 0 K, and these numbers are for the undistorted form.", "Charges from +3 to −1 were calculated, in a supercell of 114 atoms whose images lie 9.7 Å apart. There, at one mean-value k-point, away from Γ, VASP relaxed ten defect structures with PBEsol, and then, with r²SCAN+rVV10, the best at each charge that the defect held. A relaxation stops, often at its first step in the second functional, once it is predicted to gain under 4 meV more in the first or 8 meV in the second, and that gain is counted. One that runs out of steps may have up to 50 meV left. The size correction (after Kumagai and Oba) uses a static permittivity taken as 5 to 166 by axis. In our DFT code's perturbation theory with r²SCAN a polar vibration is imaginary, at 28i cm⁻¹, so the crystal has no static permittivity of its own, and that vibration is taken as real and very soft. Of the six sites that H has, only three were calculated.", "The band edges are HSE06's, by our DFT code, 5.2 eV apart. Aligned by the mean electrostatic potential, HSE06's valence-band top lies 0.82 eV below r²SCAN+rVV10's, and its conduction-band bottom 0.55 eV above r²SCAN+rVV10's, whose gap is 3.85 eV with the supercell's settings. The 4f electrons of Tm are held in the core, so any band edge, level or trapping that they would bring is left out. Unless it is said below, a deep level stays put while those edges move, so its depth changes by that edge's shift.", "The defect's levels aren't settled, since at a charge of +3, +2 and 0 a run didn't finish or didn't settle, and at a charge of −1 the whole cell rearranged.", "The study goes on without counting those runs of the defect, so none of the numbers below is settled. That leaves no calculated state at a charge of +3, +2, 0 and −1, though one there may be stable. It may lie far lower, so any formation energy below may be far too high, and any charge beyond those that were calculated is a guess. Started from the distortion around one of the defect's states, the perfect supercell falls by 0.17 eV in PBEsol, and each state's energy may hold a gain of that kind. As the Fermi level rises through the gap, the defect's charge goes from +1 to 0. (+1/0) isn't settled: at a charge of 0, the search for a trapped electron found only one that has at most a quarter of its orbital on any one atom, and whose depth this method can't give. Such a carrier can still be a small polaron that one atom shares with its neighbours. By r²SCAN or r²SCAN+rVV10, with the self-interaction taken out, most that we examined had over two thirds of their orbital on seven atoms. It isn't known whether the defect can turn negative.", "At a charge of +1, one H atom nearby moves 1.1 Å, to lie between two empty sites, and then has 1 O at 0.99 Å, while 3 other H atoms move 0.7 to 1.1 Å, and one C and one O have formed a bond of 1.36 Å.", "Formation energy, not settled: 0.75 eV with the Fermi level in mid-gap (−1.86 eV at the valence-band top and 3.20 eV or less at the conduction-band bottom), with a chemical potential, counted from the element at 0 K, of −0.56 eV for H, in equilibrium with elemental C, solid CO₂ from the Materials Project and solid H₂O from the Materials Project. By these energies the crystal can't form from H₂ and O₂ at 1000 K and 1 bar (−0.71 eV for H and −1.10 eV for O), so, of the growths that its competing phases allow, the one that needs the least of those gases is taken, whether or not it is the best. Where the energy is below zero, the defect would form until it had moved the Fermi level. These energies put the crystal 22 meV per atom above its competing phases of other formulas, which is within the functional's error, so it is taken as level with them, which narrows the chemical potentials' range or fixes them.", "At a charge of +3, +2, 0 and −1 at least one starting structure didn't settle, or rearranged the whole cell, and is left out. It didn't settle on every site, so a lower one may have been missed.", "These further numbers aren't settled. A state at a charge of −1 isn't counted, since the whole cell rearranged. If it is counted, then by r²SCAN+rVV10's own states, at +1 and −1, (+1/−1) lies 2.38 eV below the conduction-band bottom. At a charge of 0 the search for a trapped electron found one that is bound by 1.75 eV, but only 20% of it lies on its leading atom. The distortion that traps the electron costs 1.34 eV, so that its light would peak at 2.12 eV.", "The remaining notes are on the crystal's structure and ground state.", "Its volume ends 7% smaller than in the measured structure from which it began. The calculation leaves out thermal and zero-point expansion."], "on_the_method": {"known_error": "This sort of defect wasn't checked systematically, but donors' levels deeper than 0.1 eV were 0.4 eV from measured ones on average, and anion vacancies' 0.6 eV; formation energies were 0.5 eV off for Schottky and Frenkel pairs, nearly all in halides, and a like calculation of neutral oxygen vacancies was 0.8 eV off."}}, "run_times": {"this_property": ["Our DFT code, r²SCAN single point, 2 runs (38 atoms): 8 s (32 k-points) and 31 s (120 k-points) on 16 vCPUs (Intel Xeon).", "Our DFT code, r²SCAN single point with band energies, 4 runs (38 atoms): from 7 s (32 k-points, bands at 22 k-points) to 22 s (32 k-points, bands at 113 k-points) on 16 vCPUs (Intel Xeon), summing to 58 s.", "Our DFT code, HSE06 single point with band energies (38 atoms, 18 k-points, bands at 3 k-points): 2.0 min on 16 vCPUs (Intel Xeon).", "Our DFT code, r²SCAN DFPT Γ-point phonons, permittivity and Born charges with their ground state (38 atoms, 32 k-points): 34 min on 16 vCPUs (Intel Xeon).", "pydefect, finite-size charge corrections, 18 runs: 2 to 7 s each on 4 vCPUs, summing to 84 s.", "Its runs, timed or not, include those on the perfect crystal, and any on an element, but not those behind its hull of competing phases."]}}